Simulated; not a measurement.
{"material": "La(111) on Ti-ended TiB₂(0001) (aluminium diboride structure)", "family": "metal films on borides", "design": {"metal": "La(111)", "substrate": "TiB2(0001):Ti"}, "interface": "La(111) on Ti-ended TiB₂(0001) (aluminium diboride structure)", "metal_structure": "fcc", "model": "A clean film on a clean face, at 0 K. It is strained to a common cell with at least six of its atoms to a layer, and never to a smaller one or a multiple of that, even where the two lattices match, so it usually meets the face at many different sites. The work of adhesion is the work to part them, or twice the metal's surface energy if that is less. The contact angle follows from it by the Young–Dupré equation.", "method": "r²SCAN+rVV10 with PAW at 450 eV, in the DFT code. The learned potential PET-MAD searched for the face's reconstruction and the film's placing, and DFT relaxed the lowest that it found, with the ceramic's lower half held and the film's outer layers rigid. There is no dipole correction. Each material's crystal and surface energy, and an insulator's band edges, were calculated once beforehand, and aren't among this design's timed runs.", "check_against_measurements": {"summary": "The work of adhesion was compared with published wetting, mostly read at second hand (Samsonov 1973, Passerone 2006 and 2007, and others). Nearly all is of liquid drops, whose works were divided by 0.78, the median ratio of the liquids' measured tensions to the calculated surface energies. On 18 pairs, changes were 1.21 J/m² off, against 1.36 for predicting none. All 18 were calculated to wet fully, though 13 were measured at over 90°, perhaps on oxidised faces. Each value is then twice the metal's surface energy, whatever the substrate. With one disputed pair, Cu on TiB₂, the method is no better than predicting no change. The height is unchecked. Those pairs are all on TiB₂, ZrB₂ and HfB₂, so the other borides are unchecked, as are films of Sb, Bi and compounds.", "properties": {"work of adhesion": {"bar": "missed, with an error in a change of 1.21 J/m² where at most 0.45 was allowed, and 55% of signs right where 80% were needed", "least_change_taken_as_resolved": "1.3 J/m²"}}}, "work_of_adhesion_J_per_m2": 1.7, "work_to_part_J_per_m2": 2.94, "work_to_part_before_sides_relax_J_per_m2": 2.98, "work_to_part_by_PET_MAD_J_per_m2": 2.69, "contact_angle_degrees": 0, "metal_surface_energy_J_per_m2": 0.85, "ceramic_surface_energy_mean_of_both_faces_J_per_m2": 4.68, "first_layer_above_highest_ceramic_atom_angstrom": 2.79, "first_layer_to_nearest_ceramic_atom": {"La–Ti": {"least_angstrom": 2.91, "mean_angstrom": 3.03}, "La–B": {"least_angstrom": 4.38, "mean_angstrom": 4.45}}, "area_angstrom2": 94.9, "film_principal_strains": [0.0616, -0.0564], "angle_as_laid_between_film_shortest_in_plane_bond_and_face_shortest_repeat_degrees": 27.0, "k_mesh": [4, 2, 1], "structure_relaxed_by_PET_MAD": {"cell_angstrom": [[-3.023, 5.235, 0.0], [-13.601, -7.853, 0.0], [0.0, 0.0, 30.815]], "elements": ["Ti", "Ti", "Ti", "Ti", "Ti", "Ti", "Ti", "Ti", "Ti", "Ti", "Ti", "Ti", "B", "B", "B", "B", "B", "B", "B", "B", "B", "B", "B", "B", "B", "B", "B", "B", "B", "B", "B", "B", "B", "B", "B", "B", "Ti", "Ti", "Ti", "Ti", "Ti", "Ti", "Ti", "Ti", "Ti", "Ti", "Ti", "Ti", "B", "B", "B", "B", "B", "B", "B", "B", "B", "B", "B", "B", "B", "B", "B", "B", "B", "B", "B", "B", "B", "B", "B", "B", "Ti", "Ti", "Ti", "Ti", "Ti", "Ti", "Ti", "Ti", "Ti", "Ti", "Ti", "Ti", "B", "B", "B", "B", "B", "B", "B", "B", "B", "B", "B", "B", "B", "B", "B", "B", "B", "B", "B", "B", "B", "B", "B", "B", "La", "La", "La", "La", "La", "La", "La", "La", "La", "La", "La", "La", "La", "La", "La", "La", "La", "La", "La", "La", "La", "La", "La", "La", "La", "La", "La", "La", "La", "La", "La", "La"], "positions_angstrom": [[-13.58, -2.618, 13.456], [-12.075, -5.271, 13.396], [-10.599, -2.621, 13.45], [-9.089, -0.032, 13.454], [-12.1, 0.034, 13.433], [-7.515, -2.612, 13.455], [-6.062, 0.03, 13.438], [-4.503, 2.595, 13.387], [-7.539, 2.637, 13.451], [-3.029, -0.013, 13.458], [-15.098, -5.205, 13.456], [-16.654, -2.613, 13.456], [-13.601, -4.362, 11.87], [-15.113, -1.752, 11.869], [-10.577, -4.359, 11.866], [-9.067, -1.746, 11.876], [-12.089, -1.742, 11.871], [-10.578, 0.876, 11.879], [-6.043, -1.74, 11.877], [-4.532, 0.87, 11.865], [-7.56, 0.876, 11.878], [-6.044, 3.494, 11.864], [-1.511, 0.876, 11.877], [-3.016, 3.495, 11.87], [-12.09, -3.49, 11.865], [-13.597, -0.876, 11.865], [-9.065, -3.484, 11.877], [-7.557, -0.87, 11.88], [-10.582, -0.871, 11.875], [-9.065, 1.746, 11.877], [-4.535, -0.87, 11.873], [-3.013, 1.744, 11.868], [-6.047, 1.747, 11.867], [-4.533, 4.366, 11.868], [-13.604, -6.109, 11.873], [-15.112, -3.488, 11.877], [-13.601, -2.618, 10.264], [-12.09, -5.236, 10.266], [-10.578, -2.615, 10.265], [-9.068, 0.001, 10.27], [-9.066, -5.232, 10.269], [-7.555, -2.616, 10.27], [-6.047, 0.001, 10.27], [-4.532, 2.619, 10.266], [-4.535, -2.616, 10.265], [-3.021, 0.001, 10.264], [-1.51, 2.619, 10.267], [0.0, 0.001, 10.267], [-13.601, -4.363, 8.652], [-12.09, -6.98, 8.652], [-10.579, -4.363, 8.652], [-9.068, -1.745, 8.652], [-12.09, -1.745, 8.652], [-7.556, -4.363, 8.652], [-6.045, -1.745, 8.652], [-4.534, 0.872, 8.652], [-7.556, 0.872, 8.652], [-3.022, -1.745, 8.652], [-1.511, 0.872, 8.652], [-3.022, 3.49, 8.652], [-12.09, -3.49, 8.652], [-10.579, -6.108, 8.652], [-9.068, -3.49, 8.652], [-7.556, -0.872, 8.652], [-10.579, -0.872, 8.652], [-6.045, -3.49, 8.652], [-4.534, -0.872, 8.652], [-3.022, 1.745, 8.652], [-6.045, 1.745, 8.652], [-1.511, -0.872, 8.652], [-13.601, -6.108, 8.652], [-15.113, -3.49, 8.652], [-13.601, -2.618, 6.996], [-12.09, -5.235, 6.996], [-10.579, -2.618, 6.996], [-9.068, 0.0, 6.996], [-9.068, -5.235, 6.996], [-7.556, -2.618, 6.996], [-6.045, 0.0, 6.996], [-4.534, 2.618, 6.996], [-4.534, -2.618, 6.996], [-3.022, 0.0, 6.996], [-1.511, 2.618, 6.996], [0.0, 0.0, 6.996], [-13.601, -4.363, 5.5], [-12.09, -6.98, 5.5], [-10.579, -4.363, 5.5], [-9.068, -1.745, 5.5], [-12.09, -1.745, 5.5], [-7.556, -4.363, 5.5], [-6.045, -1.745, 5.5], [-4.534, 0.872, 5.5], [-7.556, 0.872, 5.5], [-3.022, -1.745, 5.5], [-1.511, 0.872, 5.5], [-3.022, 3.49, 5.5], [-12.09, -3.49, 5.5], [-13.601, -0.873, 5.5], [-9.068, -3.49, 5.5], [-7.556, -0.873, 5.5], [-10.579, -0.873, 5.5], [-9.068, 1.745, 5.5], [-4.534, -0.873, 5.5], [-3.022, 1.745, 5.5], [-6.045, 1.745, 5.5], [-4.534, 4.363, 5.5], [-13.601, -6.108, 5.5], [-15.113, -3.49, 5.5], [-18.738, -1.298, 16.342], [-15.245, -2.736, 16.342], [-21.949, -3.484, 16.368], [-18.698, -4.623, 16.115], [-25.485, -5.028, 16.279], [-22.195, -6.647, 16.277], [-29.004, -7.043, 16.172], [-25.332, -8.881, 16.321], [-16.714, -4.25, 19.095], [-16.628, -0.584, 19.142], [-20.02, -6.069, 19.06], [-19.957, -2.9, 19.395], [-23.624, -8.174, 19.189], [-23.351, -4.532, 19.16], [-26.784, -10.236, 19.342], [-26.957, -6.573, 19.062], [-17.932, -2.187, 22.295], [-14.721, -3.823, 22.295], [-21.333, -4.15, 22.295], [-18.121, -5.786, 22.295], [-24.733, -6.113, 22.295], [-21.522, -7.749, 22.295], [-28.133, -8.076, 22.295], [-24.922, -9.712, 22.295], [-18.94, -0.442, 25.315], [-15.728, -2.078, 25.315], [-22.34, -2.405, 25.315], [-19.129, -4.041, 25.315], [-25.74, -4.368, 25.315], [-22.529, -6.004, 25.315], [-29.141, -6.331, 25.315], [-25.929, -7.967, 25.315]]}, "structure_relaxed_by_DFT": {"cell_angstrom": [[-3.023, 5.235, 0.0], [-13.601, -7.853, 0.0], [0.0, 0.0, 30.815]], "elements": ["Ti", "Ti", "Ti", "Ti", "Ti", "Ti", "Ti", "Ti", "Ti", "Ti", "Ti", "Ti", "B", "B", "B", "B", "B", "B", "B", "B", "B", "B", "B", "B", "B", "B", "B", "B", "B", "B", "B", "B", "B", "B", "B", "B", "Ti", "Ti", "Ti", "Ti", "Ti", "Ti", "Ti", "Ti", "Ti", "Ti", "Ti", "Ti", "B", "B", "B", "B", "B", "B", "B", "B", "B", "B", "B", "B", "B", "B", "B", "B", "B", "B", "B", "B", "B", "B", "B", "B", "Ti", "Ti", "Ti", "Ti", "Ti", "Ti", "Ti", "Ti", "Ti", "Ti", "Ti", "Ti", "B", "B", "B", "B", "B", "B", "B", "B", "B", "B", "B", "B", "B", "B", "B", "B", "B", "B", "B", "B", "B", "B", "B", "B", "La", "La", "La", "La", "La", "La", "La", "La", "La", "La", "La", "La", "La", "La", "La", "La", "La", "La", "La", "La", "La", "La", "La", "La", "La", "La", "La", "La", "La", "La", "La", "La"], "positions_angstrom": [[-13.605, -2.619, 13.457], [-12.095, -5.252, 13.414], [-10.584, -2.622, 13.451], [-9.072, -0.008, 13.429], [-12.086, 0.022, 13.403], [-7.546, -2.62, 13.432], [-6.064, 0.006, 13.4], [-4.517, 2.61, 13.418], [-7.547, 2.62, 13.45], [-3.016, -0.002, 13.453], [-15.097, -5.218, 13.418], [-16.646, -2.622, 13.418], [-13.6, -4.36, 11.885], [-15.112, -1.747, 11.885], [-10.58, -4.361, 11.885], [-9.069, -1.746, 11.887], [-12.091, -1.746, 11.893], [-10.577, 0.874, 11.883], [-6.044, -1.746, 11.887], [-4.531, 0.871, 11.886], [-7.558, 0.874, 11.884], [-6.044, 3.49, 11.89], [-1.512, 0.872, 11.885], [-3.022, 3.489, 11.881], [-12.091, -3.488, 11.891], [-13.601, -0.874, 11.887], [-9.068, -3.487, 11.884], [-7.558, -0.874, 11.883], [-10.579, -0.874, 11.887], [-9.066, 1.746, 11.887], [-4.532, -0.874, 11.891], [-3.021, 1.743, 11.886], [-6.044, 1.746, 11.884], [-4.536, 4.361, 11.884], [-13.602, -6.109, 11.88], [-15.112, -3.488, 11.885], [-13.601, -2.617, 10.271], [-12.09, -5.234, 10.27], [-10.58, -2.617, 10.27], [-9.068, 0.0, 10.27], [-9.068, -5.236, 10.27], [-7.556, -2.618, 10.27], [-6.044, -0.0, 10.27], [-4.534, 2.617, 10.27], [-4.533, -2.617, 10.269], [-3.022, -0.001, 10.271], [-1.511, 2.618, 10.27], [0.0, 0.0, 10.27], [-13.601, -4.363, 8.652], [-12.09, -6.98, 8.652], [-10.579, -4.363, 8.652], [-9.068, -1.745, 8.652], [-12.09, -1.745, 8.652], [-7.556, -4.363, 8.652], [-6.045, -1.745, 8.652], [-4.534, 0.872, 8.652], [-7.556, 0.872, 8.652], [-3.022, -1.745, 8.652], [-1.511, 0.872, 8.652], [-3.022, 3.49, 8.652], [-12.09, -3.49, 8.652], [-10.579, -6.108, 8.652], [-9.068, -3.49, 8.652], [-7.556, -0.872, 8.652], [-10.579, -0.872, 8.652], [-6.045, -3.49, 8.652], [-4.534, -0.872, 8.652], [-3.022, 1.745, 8.652], [-6.045, 1.745, 8.652], [-1.511, -0.872, 8.652], [-13.601, -6.108, 8.652], [-15.113, -3.49, 8.652], [-13.601, -2.618, 6.996], [-12.09, -5.235, 6.996], [-10.579, -2.618, 6.996], [-9.068, 0.0, 6.996], [-9.068, -5.235, 6.996], [-7.556, -2.618, 6.996], [-6.045, 0.0, 6.996], [-4.534, 2.618, 6.996], [-4.534, -2.618, 6.996], [-3.022, 0.0, 6.996], [-1.511, 2.618, 6.996], [0.0, 0.0, 6.996], [-13.601, -4.363, 5.5], [-12.09, -6.98, 5.5], [-10.579, -4.363, 5.5], [-9.068, -1.745, 5.5], [-12.09, -1.745, 5.5], [-7.556, -4.363, 5.5], [-6.045, -1.745, 5.5], [-4.534, 0.872, 5.5], [-7.556, 0.872, 5.5], [-3.022, -1.745, 5.5], [-1.511, 0.872, 5.5], [-3.022, 3.49, 5.5], [-12.09, -3.49, 5.5], [-13.601, -0.873, 5.5], [-9.068, -3.49, 5.5], [-7.556, -0.873, 5.5], [-10.579, -0.873, 5.5], [-9.068, 1.745, 5.5], [-4.534, -0.873, 5.5], [-3.022, 1.745, 5.5], [-6.045, 1.745, 5.5], [-4.534, 4.363, 5.5], [-13.601, -6.108, 5.5], [-15.113, -3.49, 5.5], [-18.676, -0.814, 16.259], [-15.638, -2.569, 16.262], [-22.174, -2.951, 16.246], [-18.934, -4.56, 16.251], [-25.62, -4.879, 16.241], [-22.29, -6.478, 16.23], [-28.897, -6.881, 16.237], [-25.647, -8.444, 16.268], [-16.658, -4.369, 19.075], [-16.514, -0.773, 19.067], [-20.061, -6.272, 19.056], [-19.931, -2.71, 19.285], [-23.488, -8.29, 19.185], [-23.316, -4.689, 19.195], [-26.882, -10.192, 19.263], [-26.76, -6.665, 19.055], [-17.83, -2.456, 22.228], [-14.618, -4.092, 22.228], [-21.23, -4.419, 22.228], [-18.019, -6.055, 22.228], [-24.631, -6.382, 22.228], [-21.419, -8.018, 22.228], [-28.031, -8.346, 22.228], [-24.82, -9.982, 22.228], [-18.838, -0.711, 25.248], [-15.626, -2.347, 25.248], [-22.238, -2.674, 25.248], [-19.026, -4.31, 25.248], [-25.638, -4.637, 25.248], [-22.427, -6.273, 25.248], [-29.038, -6.601, 25.248], [-25.827, -8.237, 25.248]]}, "work_of_adhesion_is_capped": "The calculated work to part is larger than the metal's own work of cohesion, so the work of adhesion is the latter. The work to part is the interface's, and a margin of under about 0.1 J/m² doesn't settle which would break first.", "run_times": ["search of a film's placings with PET-MAD (140 atoms): 71 s on 16 vCPUs (Intel Xeon).", "r²SCAN+rVV10 relaxation of a slab, 5 runs (32 to 140 atoms): 73 to 2,628 s each on 16 vCPUs (AMD EPYC, Intel Xeon)."]}